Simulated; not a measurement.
{"formula": "HfO2", "space_group": "Pbca", "property": "point defect", "of": {"defect": "C on O's site", "site": ["O", "8c", 0.1275, 0.7102, 0.3742]}, "method": {"name": "DD-RSH-CAM supercell at one k-point, with the atoms relaxed from where r²SCAN left them after a search in PBEsol, and corrected for its size, with r²SCAN's changes of energy in a larger supercell of 192 atoms", "program": "VASP 6.6.1, with our DFT code for the band gap and the permittivities, and pydefect 0.10.1 for the correction", "known_error": "Four deep acceptors' levels were 0.4 to 1.2 eV deeper than measured; those tests had no larger supercell and no relaxation in the hybrid."}, "notes": ["The remaining notes are on the crystal's structure and ground state.", "The measured crystal that matches it was made under high pressure, and may be only metastable at normal pressure.", "A real form can lie above another if it is made at high pressure or temperature. DFT can also misrank two forms, as r²SCAN puts rutile above anatase, and hcp Co above bcc.", "The gap in r²SCAN is typically 20 to 30% too narrow, by our tests."], "caution": "Some of these results are doubtful; see the notes after them.", "values": {"host_band_gap_eV": 7.0, "stable_charges": null, "transition_levels": [{"charges": "+4/+3", "above_valence_band_eV": 3.1, "below_conduction_band_eV": 3.9}, {"charges": "+3/+1", "above_valence_band_eV": null, "below_conduction_band_eV": null}, {"charges": "+1/-1", "above_valence_band_eV": null, "below_conduction_band_eV": null}, {"charges": "-1/-2", "above_valence_band_eV": 4.45, "below_conduction_band_eV": 2.54}]}, "structure": {"cell": {"a": 5.063, "b": 10.012, "c": 5.23}, "sites": [["Hf", "8c", 0.2453, 0.1155, 0.0351], ["O", "8c", 0.0023, 0.0229, 0.7385], ["O", "8c", 0.1275, 0.7102, 0.3742]], "relaxed_in": "r²SCAN", "starting_structure": "a measured one from the Crystallography Open Database"}, "ground_state": {"method": "r²SCAN", "program": "our DFT code", "energy_above_hull_meV_per_atom": 15, "magnetic_order": "none"}, "notes_on_the_results": {"notes": ["Charges from +4 to −2 were calculated, in a supercell of 96 atoms whose images lie 10.5 Å apart. There, at one mean-value k-point, away from Γ, VASP relaxed 100 defect structures with PBEsol, and then, with r²SCAN, the best at each charge that the defect held. A relaxation stops, often at its first step in the second functional, once it is predicted to gain under 4 meV more in the first or 8 meV in the second, and that gain is counted. One that runs out of steps may have up to 50 meV left. The size correction (after Kumagai and Oba) uses a static permittivity of 19 to 23 by axis. Each of two sites of O had its own search through the charges. The numbers here are for the site O2, on which the defect costs least in r²SCAN, to within 0.05 eV, at a charge of +1.", "VASP then relaxed the perfect cell and eight of the defect's structures in DD-RSH-CAM, on the same lattice. The perfect cell's atoms moved by up to 0.04 Å, which gained 0.07 eV, and the defect's structures were given the same moves beforehand. The valence-band top is the perfect cell's highest level, moved by r²SCAN's step from its k-point to the true top, and the gap of 7.0 eV is DD-RSH-CAM's by our DFT code. These values leave out spin–orbit coupling, which hardly changes the ground state's gap. DD-RSH-CAM's share of exact exchange falls from 100% at short range to 21% at long range, which is the inverse of the crystal's electronic permittivity, and is half way between at 0.3 Å. Where a band edge is made of d levels whose shell isn't full, DD-RSH-CAM's gap can be far too wide: by 1 to 3 eV in the monoxides from MnO to NiO (Liu et al., 2020, J. Phys.: Condens. Matter 32, 015502). In our tests it is 0.7 eV too wide in TiO₂, whose shell is empty, and in LiCoO₂, whose cobalt has no moment, it is 6.5 eV where HSE06 gives 4.2.", "The study in r²SCAN has these doubts. The closed shell at a charge of 0 came out unstable beside a stable open one, from whose structure it wasn't started. So a lower form or spin of it may have been missed, and its energy and levels aren't settled. That charge may be the lowest in mid-gap, so the energy there isn't settled. The hybrid started only from its structures, so a level beside a charge of 0 isn't settled here either.", "At a charge of +2 it was run only without spin, between two states that have spin. So a lower state there may have been missed, and the level that skips it isn't settled.", "With r²SCAN, VASP also relaxed the states that are stable or nearly so in a larger supercell, of 192 atoms whose images lie 14.2 Å apart, and corrected them likewise. That changed their energies by +0.17 eV at +4, +0.06 eV at +3, −0.01 eV at +2, +0.01 eV at +1, +0.05 eV at 0, −0.01 eV at −1 and −0.04 eV at −2. DD-RSH-CAM wasn't run in that cell, and its energies at those charges are given the same changes. A still larger cell might move a level by up to as much again, either way.", "As the Fermi level rises through the gap, the defect's charge seems to go from +4 to +3, then +1, then −1, then −2. (+4/+3) lies 3.10 eV above the valence-band top and 3.90 eV below the conduction-band bottom. (+3/+1) isn't settled, and came out 3.70 eV above the valence-band top and 3.30 eV below the conduction-band bottom. It takes more than one electron at once, but there the charge +2 lies 0.02 eV higher, so near that a negative U isn't shown. (+1/−1) isn't settled, and came out 3.84 eV above the valence-band top and 3.15 eV below the conduction-band bottom. It takes more than one electron at once (negative U), and there the charge 0 lies 0.29 eV higher. (−1/−2) lies 4.45 eV above the valence-band top and 2.54 eV below the conduction-band bottom.", "Counting from the valence-band top, the study from r²SCAN's energies, in HSE06's gap of 6.0 eV, has (+4/+3) at 2.24 eV; (+3/+1) at 2.81 eV; (+1/−1) at 2.97 eV; (−1/−2) at 3.77 eV. That puts (+4/+3) 3.73 eV, (+3/+1) 3.16 eV, (+1/−1) 3.00 eV and (−1/−2) 2.20 eV below HSE06's conduction-band bottom. Not all of that study's levels are settled.", "At a charge of −2, it has 3 Hf at 2.03 to 2.09 Å, where O had 3 Hf at 2.04 to 2.15 Å. At a charge of −1, with one unpaired electron and 60% of the atoms' spin on one C, it has 3 Hf at 2.10 to 2.19 Å, where O had 3 Hf at 2.04 to 2.15 Å. At a charge of +1, with one unpaired electron and 49% of the atoms' spin on one C, it has 1 O at 1.43 Å and 2 Hf at 2.16 to 2.22 Å, where O had 3 Hf at 2.04 to 2.15 Å (of which 1 Hf is now 2.46 Å away), and lies 0.5 Å off the site, and one O atom has moved 0.8 Å towards the defect's site. At a charge of +3, with one unpaired electron and 45% of the atoms' spin on one C, it has 2 O at 1.39 Å and 2 Hf at 2.21 to 2.29 Å, where O had 3 Hf at 2.04 to 2.15 Å (of which 1 Hf is now 3.86 Å away), and lies 1.5 Å off the site. At a charge of +4, it has 2 O at 1.30 Å and 1 Hf at 2.24 Å, where O had 3 Hf at 2.04 to 2.15 Å (of which 2 Hf are now 2.65 to 4.16 Å away), and lies 1.9 Å off the site.", "At a charge of +2 it can rearrange, but the best such structure that was found misses being stable by 0.02 eV where it comes nearest: it has 2 O at 1.47 Å and 1 Hf at 2.23 Å, where O had 3 Hf at 2.04 to 2.15 Å (of which 2 Hf are now 2.35 to 3.82 Å away), and lies 1.6 Å off the site.", "The defect's own relaxation in DD-RSH-CAM gained 0.11 eV at +4, 0.05 eV at +3, 0.04 eV at +2, 0.03 eV at +1, 0.03 eV at 0, 0.02 eV at −1 and 0.01 eV at −2.", "The following capture's numbers are only for information, and aren't settled, since one of its two states isn't counted as stable. At a charge of −1 the defect can capture a hole from the valence-band top, which frees 3.56 eV. The atoms then move, by 6.5 amu^½ Å in mass-weighted distance, and give 1.14 eV to phonons, so the emission peaks at 2.42 eV. Of that relaxation, 0.32 eV is the correction for the cell's size, mostly for the ions' polarisation beyond it. The motion and its forces are only those within the cell. By the forces that set off that motion, the phonons' mean energy is 51 meV, and so the Huang–Rhys factor is 22. That makes the band 0.57 eV wide at half its height in the cold, and 0.65 eV at 300 K. The two states' parabolas cross 1.3 eV up, which is the classical barrier to capture without light. Any error in DD-RSH-CAM's gap passes into these energies. This capture is at the level (0/−1), 3.56 eV above the valence-band top and 3.44 eV below the conduction-band bottom. That isn't among the levels above, since the state at a charge of 0 misses being stable by 0.29 eV where it comes nearest. In that state, it has 1 O at 1.56 Å and 3 Hf at 2.19 to 2.27 Å, where O had 3 Hf at 2.04 to 2.15 Å, and lies 0.5 Å off the site, and one O atom has moved 0.9 Å towards the defect's site.", "The levels on the other site are only for information, and are from r²SCAN's energies in the first supercell, counted from HSE06's valence-band top. On O1 it costs 0.02 eV more in mid-gap, and has (+4/+3) at 2.63 eV; (+3/−1) at 2.96 eV; (−1/−2) at 3.27 eV.", "No charge more positive than +4 was calculated, though it may reach one, so a level may be missing. Only the nearest neighbours are listed, so longer bonds may be left out. An element's sites are numbered in the order in which the structure lists them.", "The remaining notes are on the crystal's structure and ground state.", "The crystal lies 15 meV per atom above another structure of this formula, a measured one (COD 1528988) in space group P2_1/c."]}, "run_times": {"this_property": ["Our DFT code, r²SCAN DFPT permittivity and Born charges with their ground state (24 atoms, 48 k-points, further k-points of its own for the field's response): 28 s on 16 vCPUs (AMD EPYC).", "Our DFT code, RPA@r²SCAN dielectric matrix at one q-point with its ground state (24 atoms, 4 k-points, 1,106 empty bands, 150 eV screening cutoff): 46 s on 16 vCPUs (AMD EPYC).", "Our DFT code, DD-RSH-CAM single point (24 atoms, 18 k-points): 65 s on 16 vCPUs (AMD EPYC).", "Our DFT code, DD-RSH-CAM's screened stand-in single point with band energies (24 atoms, 18 k-points, bands at 8 k-points): 2.7 min on 16 vCPUs (AMD EPYC).", "Our DFT code, r²SCAN single point (24 atoms, 48 k-points): 27 s on 4 vCPUs (AMD EPYC 7R43).", "Our DFT code, HSE06 single point with band energies (24 atoms, 18 k-points, bands at 8 k-points): 4.3 min on 16 vCPUs (Intel Xeon).", "Our DFT code, r²SCAN single point with band energies (24 atoms, 64 k-points, bands at 4 k-points): 20 s on 4 vCPUs (AMD EPYC).", "Our DFT code, r²SCAN DFPT Γ-point phonons, permittivity and Born charges with their ground state (24 atoms, 48 k-points, further k-points of its own for the field's response): 2.5 min on 4 vCPUs (AMD EPYC 9R05).", "pydefect, finite-size charge corrections, 113 runs: 2 to 5 s each on 4 vCPUs, summing to 5.2 min.", "Its runs, timed or not, include those on the perfect crystal, and the semilocal search for the defect's structures."]}}